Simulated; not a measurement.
{"formula": "AuTiF6", "space_group": "P-1", "property": "a calculation that gave no result", "of": {"calculation": "magnetocrystalline anisotropy", "settings": {"functional": "r2SCAN", "self-consistent": false}}, "method": {"name": "magnetocrystalline anisotropy, for the crystal as relaxed in r²SCAN+U+rVV10 (U = 1.4 eV on Ti)", "program": "dft"}, "notes": ["The remaining notes are on the crystal's structure and ground state.", "With spin–orbit coupling a gap in r²SCAN+U+rVV10 is usually too narrow, so it needn't be nearer the real one than the gap without.", "r²SCAN+U+rVV10 can choose the wrong magnetic order, or give one to a crystal that really has none."], "caution": "The crystal's structure or ground state is in some doubt; see the notes after the results.", "structure": {"cell": {"a": 4.999, "b": 5.008, "c": 5.47, "alpha": 66.73, "beta": 87.76, "gamma": 61.4}, "sites": [["Au", "1a", 0, 0, 0], ["Ti", "1f", 0.5, 0, 0.5], ["F", "2i", 0.1393, 0.1459, 0.2626], ["F", "2i", 0.2425, 0.1888, 0.7228], ["F", "2i", 0.4847, 0.3965, 0.2959]], "relaxed_in": "r²SCAN+U+rVV10 (U = 1.4 eV on Ti)", "starting_structure": "a calculated one from the Alexandria database"}, "ground_state": {"method": "r²SCAN+U+rVV10", "program": "dft", "energy_above_hull_meV_per_atom": 49, "magnetic_order": "antiferromagnetic"}, "notes_on_the_results": {"notes": ["The anisotropy is not settled, since second variation couldn't be solved, and self-consistent runs alone aren't made for an order of so low a symmetry. The finest k-mesh has 60 points, with a smearing of 0.05 eV.", "The remaining notes are on the crystal's structure and ground state.", "The crystal has moments on Au, which has no U, and in our tests on such compounds the gap in r²SCAN+U+rVV10 was typically a third of HSE06's."]}, "run_times": {"this_calculation": ["r²SCAN single point with force-theorem magnetic anisotropy, stopped by an error (16 atoms, 60 k-points, spin-polarised): 33 s on 16 vCPUs (AMD EPYC).", "r²SCAN single point (16 atoms, 60 k-points, spin-polarised): 13 s on 16 vCPUs (AMD EPYC).", "pymatgen, Ewald sums of magnetic dipoles: 1 s on 4 vCPUs (Intel Xeon).", "Together these used 12 vCPU-minutes."]}}